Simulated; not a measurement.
{"formula": "CuVO3", "space_group": "R-3", "property": "effective masses", "method": {"name": "r²SCAN without spin–orbit coupling or phonons, as the bare bands' conductivity masses, averaged over each edge's carriers at 300 K", "program": "The DFT code and BoltzTraP2 26.3.1"}, "notes": ["A carrier's mass is the harmonic mean over directions.", "The distance to the next band is the least at one k-point, among the states within 0.1 eV of the edge.", "Coordinates of k are in the reciprocal axes of the conventional cell.", "The remaining notes are on the crystal's structure and ground state.", "r²SCAN puts Cu's and Ag's filled d levels too high, so such a compound's gap is typically 0.8 to 1.5 eV too narrow, and can close."], "caution": "Some of these results are doubtful; see the notes after them.", "values": {"electron_mass_mₑ": 2.6, "electron_masses_by_direction_mₑ": {"in the ab plane": 2.0, "along c": 5.7}, "electron_density_of_states_mass_mₑ": 7.9, "effective_density_of_conduction_states_at_300_K_per_cm3": 5.5e+20, "conduction_bottom_at": "near k = (0.54, 0.01, 0.01)", "distance_to_the_next_conduction_band_eV": 0.06, "hole_mass_mₑ": 4.4, "hole_masses_by_direction_mₑ": {"in the ab plane": 4.2, "along c": 4.9}, "hole_density_of_states_mass_mₑ": 14, "effective_density_of_valence_states_at_300_K_per_cm3": 1.4e+21, "valence_top_at": "near k = (0.03, 0, 0.48)", "distance_to_the_next_valence_band_eV": 0.0}, "structure": {"cell": {"a": 4.929, "c": 14.057}, "sites": [["Cu", "6c", 0, 0, 0.1415], ["V", "6c", 0, 0, 0.3552], ["O", "18f", 0.0078, 0.37, 0.9237]], "relaxed_in": "r²SCAN", "starting_structure": "a calculated one from the Materials Project"}, "ground_state": {"method": "r²SCAN", "program": "dft", "energy_above_hull_meV_per_atom": 0, "magnetic_order": "none"}, "notes_on_the_results": {"notes": ["The gap of these bands, 0.71 eV, is well under HSE06's with spin–orbit coupling, 1.44, so their edges may be other states than the real ones, or have other shapes."], "on_the_method": {"known_error": "We have no test on bands as narrow as its holes', whose masses depend strongly on the functional, and whose real carriers often hop as small polarons."}}, "run_times": {"this_property": ["r²SCAN single point with band energies, 2 runs (10 atoms, 245 k-points): 5 s (bands at 2 k-points) and 8 s (bands at 114 k-points) on 4 vCPUs (AMD EPYC).", "r²SCAN single point with band energies, 4 runs (10 atoms, 245 k-points): from 5 s (bands at 268 k-points) to 13 s (bands at 320 k-points) on 16 vCPUs (AMD EPYC), summing to 32 s.", "BoltzTraP2, band interpolation and Boltzmann transport (10 atoms, 7 bands, 607 irreducible k-points): 18 s on 4 vCPUs (AMD EPYC).", "Together these used 11 vCPU-minutes."]}}